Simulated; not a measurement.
{"material": "amorphous W₇₆Zn₂₄", "nominal_atomic_percent": {"W": 76.0, "Zn": 24.0}, "how_its_cells_were_made": "The learned potential PET-MAD-S 1.6 cooled 6 melts of about 100 atoms (starting temperature 2700 to 3200 K) at 23 to 66 K/ps, with its pressure corrected to DFT's, to 45% of their starting temperature, and then to 300 K in a few ps. VASP, in r²SCAN at one k-point, without spin, then relaxed each glass's atoms and volume at 0 K. So fast a quench leaves more disorder than a real glass has, and the composition may really crystallise or unmix.", "cell": "Number 4 of 6. One cell's values scatter about the glass's.", "atoms_in_the_cell": {"W": 76, "Zn": 24}, "structure": {"method": "A learned potential's quench, relaxed in r²SCAN by VASP.", "cubic_cell_side_angstrom": 11.644, "positions_angstrom": {"W": [[2.92, 6.31, 2.96], [0.35, 7.11, 4.27], [4.35, 3.25, 8.87], [3.43, 5.51, 7.31], [7.75, 7.08, 9.95], [2.56, 7.52, 5.64], [6.99, 4.11, 9.71], [7.52, 7.82, 1.47], [1.24, 11.26, 2.02], [1.03, 1.17, 6.24], [2.81, 10.01, 7.09], [7.18, 5.58, 0.32], [9.7, 4.58, 4.51], [1.62, 4.65, 5.26], [1.2, 0.44, 11.03], [0.13, 1.57, 8.63], [0.75, 6.08, 7.29], [4.68, 1.94, 3.8], [9.86, 7.31, 11.64], [10.0, 6.69, 8.6], [7.31, 8.7, 4.17], [7.35, 1.77, 3.36], [1.86, 2.88, 10.51], [0.12, 4.98, 11.56], [10.5, 11.37, 6.94], [9.97, 9.18, 9.23], [3.09, 1.75, 1.36], [0.75, 10.47, 8.73], [2.75, 7.75, 11.58], [8.05, 0.05, 7.88], [6.85, 3.65, 5.12], [6.1, 11.02, 3.78], [5.26, 7.33, 5.56], [4.39, 4.92, 4.83], [0.03, 8.64, 6.98], [9.28, 2.38, 8.58], [5.67, 8.36, 11.12], [6.41, 10.22, 1.37], [6.74, 2.61, 7.63], [11.01, 0.16, 3.97], [2.68, 0.94, 8.33], [1.14, 10.11, 4.77], [6.77, 1.58, 10.11], [4.73, 8.48, 2.33], [8.7, 4.75, 7.3], [5.21, 0.15, 8.09], [0.59, 2.39, 1.52], [5.59, 1.09, 1.18], [10.17, 9.21, 4.63], [2.47, 4.65, 0.89], [5.0, 8.18, 8.15], [3.26, 10.08, 9.72], [5.21, 3.93, 2.26], [1.97, 1.36, 3.91], [0.42, 9.57, 11.51], [10.04, 11.62, 10.04], [3.52, 10.47, 0.53], [10.6, 2.43, 11.06], [6.03, 5.22, 7.22], [5.1, 6.05, 9.71], [6.43, 0.99, 5.79], [4.73, 6.28, 0.75], [2.6, 5.38, 9.92], [10.94, 9.26, 2.22], [6.11, 9.91, 6.4], [0.47, 7.25, 10.0], [0.62, 7.0, 1.4], [0.29, 4.73, 2.89], [9.11, 2.02, 5.93], [4.05, 2.75, 6.36], [4.79, 3.61, 11.36], [2.11, 8.85, 2.55], [9.61, 6.92, 3.06], [4.04, 1.06, 10.56], [3.77, 0.19, 5.57], [8.86, 9.7, 11.59]], "Zn": [[5.84, 10.86, 10.55], [3.69, 11.19, 2.96], [8.83, 9.28, 6.81], [11.14, 3.6, 6.73], [4.01, 9.45, 4.66], [8.7, 10.67, 2.66], [10.55, 0.13, 1.06], [9.94, 6.8, 5.94], [9.67, 4.69, 1.39], [9.77, 2.35, 2.53], [2.74, 3.66, 3.18], [1.83, 3.48, 7.79], [7.67, 6.19, 5.04], [7.48, 2.98, 0.74], [11.44, 2.69, 4.43], [2.44, 7.8, 8.46], [8.47, 11.17, 5.09], [11.41, 4.3, 9.07], [9.34, 4.79, 10.44], [8.22, 0.66, 0.59], [7.49, 7.38, 7.26], [7.76, 4.53, 2.8], [7.2, 9.49, 9.01], [6.0, 6.34, 3.16]]}}, "density": {"method": "The volume that VASP's r²SCAN gave after the learned potential's quench.", "known_error": "Against 31 measured amorphous metals it was 3% high on average, and its root-mean-square error in a change was 9%.", "g_per_cm3": 16.3}, "resistivity": {"method": "Calculated by the Kubo–Greenwood formula, in r²SCAN without spin, by our plane-wave PAW DFT code, at 500 eV on a shifted 3×3×3 mesh. The formula's delta function is broadened to a half-width of 0.1 eV at 1/e of its height. The conductivity is averaged over the axes. The structure is VASP's relaxed one, with no thermal motion, so the temperature enters only by the Fermi function. Spin–orbit coupling, localisation beyond the cell, and a real sample's impurities, voids and surfaces are left out.", "known_error": "It narrowly missed our bar on 93 measured amorphous metals with under 40% of Mn, Fe and Co. It was about 10% low on average, and the root-mean-square error of the logarithm was 26% (32% among films), against 53% for one constant. By a split made afterwards, the 71 that are based on transition metals give 21% against 28%, with 83% of clearly different pairs in the right order, where our bar is 85%. All ten that measure over 300 µΩ cm came out at 0.4 to 0.7 of that. Only one of the 93 held nitrogen, and none was a boride or phosphide of an early transition metal.", "at_300_k_microohm_cm": 161.0, "at_other_broadenings_microohm_cm": {"0.05 eV": 166.0, "0.2 eV": 163.0, "0.4 eV": 155.0}, "notes_on_the_results": {"cautions": ["Among the checked alloys that were calculated at 100 to 200 µΩ cm, one constant did as well as this method (22%), so a small difference from another such alloy may not be real."]}}, "density_of_states": {"method": "Our sums over the same levels, in r²SCAN without spin, by our plane-wave PAW DFT code, each broadened by exp(−x²/s²) with s = 0.15 eV, and counting both spins.", "known_error": "It wasn't checked against measurements. A measured Sommerfeld coefficient is larger than the bare one, by the electrons' coupling to vibrations and spins.", "at_the_fermi_level_per_ev_and_atom": 0.54}, "run_times": ["r²SCAN ground state and Kubo–Greenwood sums in our DFT code (100 atoms): 233 s on 16 vCPUs (AMD EPYC)."]}